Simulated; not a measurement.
{"formula": "CaSnSe2", "space_group": "P4/nmm", "property": "refractive index and optical absorption", "method": {"name": "r²SCAN+rVV10 by independent particles, moved to HSE06's gap, without excitons, local fields, phonons or spin–orbit coupling", "program": "dft", "known_error": "In our tests on 54 crystals with direct gaps over 1.2 eV, it missed the refractive index measured below the gap by 3% on average, while Abbe numbers were about a quarter too high, and absorption near the edge was often only half the measured."}, "notes": ["Coordinates of k are in the reciprocal axes of the conventional cell."], "caution": "Some of these results are doubtful; see the notes after them.", "values": {"refractive_index_at_long_wavelengths": 3.96, "electronic_permittivity": 16.1, "refractive_index_at_589_nm": 4.4, "refractive_index_at_589_nm_by_polarisation": {"across c": 4.86, "along c": 3.47}, "birefringence_at_long_wavelengths": 1.413, "birefringence_at_589_nm": 1.395, "abbe_number": null, "onset_of_direct_absorption_at_1_per_μm_eV": 0.64, "onset_above_band_gap_eV": 0.01, "onset_of_direct_absorption_at_10_per_μm_eV": 1.46, "direct_absorption_at_589_nm_per_μm": 42, "efficiency_of_an_ideal_solar_cell_0.5_μm_thick_by_direct_absorption_percent": 20.1}, "structure": {"origin_choice": 2, "cell": {"a": 4.209, "c": 11.978}, "sites": [["Ca", "2c", 0.25, 0.25, 0.1247], ["Sn", "2c", 0.25, 0.25, 0.6275], ["Se", "2c", 0.25, 0.25, 0.3702], ["Se", "2c", 0.25, 0.25, 0.8766]], "relaxed_in": "r²SCAN+rVV10", "starting_structure": "a calculated one from the Open Quantum Materials Database"}, "ground_state": {"method": "r²SCAN+rVV10", "program": "dft", "energy_above_hull_meV_per_atom": 40, "magnetic_order": "none"}, "notes_on_the_results": {"notes": ["Every transition is moved up by 0.18 eV, which makes the least direct gap 0.64 eV, as in HSE06. That is also its band gap, to within 0.02 eV.", "The transition across r²SCAN+rVV10's least direct gap, at a point near k = (0.46, 0, 0), is allowed: its Kane energy 2|p|²/m is 2.34 eV, as a mean over polarisations (3.5 across c and 0.00 along c).", "Some polarisation reaches 1 per μm at 0.64 eV, and at 0.94 eV all of them do, a spread of 0.30 eV. By axis, it is first reached at 0.64 eV across c and 0.94 eV along c.", "Up to 8 eV, the mean ε₂, smoothed by 0.1 eV, has peaks of 20 at 2.3 eV and 12 at 4.1 eV.", "Light of 589 nm lies above the direct gap, so the index there is the real part of a complex one, which we haven't tested and which can change fast with the wavelength. The mean index doesn't rise from 656 nm to 486, where it is 4.29 and 2.67, so it has no Abbe number.", "The mean indices, the absorption, its onsets and the efficiency are from n and k averaged over the three principal polarisations, whose permittivities are the eigenvalues of the complex tensor. The electronic permittivity is the mean of those eigenvalues in the static limit, and so needn't be the mean index squared. At 589 nm the three polarisations have indices of 3.47, 4.86 and 4.86, and coefficients 4πk/λ of 2.3, 62 and 62 per μm. Where the polarisations differ much, a real film or powder can be far from their mean, depending on its grains' size and orientation.", "Sunlight (AM1.5G) offers 61.3 mA/cm² above the band gap of 0.63 eV, of which a film 500 nm thick on a mirror, with no reflection at its front, absorbs 61.0. With only the radiative loss of a perfect absorber with that gap, a film's efficiency would be 20.1%.", "Spin–orbit coupling, which is left out, narrows the least direct gap by 0.06 eV, and may move the onsets by as much.", "The onsets share the error of HSE06's gap. In our tests on 27 semiconductors to which it gave under 1 eV, HSE06 missed the measured gap by 0.2 eV on average.", "The remaining notes are on the crystal's structure and ground state.", "The crystal's relaxation began in space group P2_1/m with 8 atoms in the primitive cell, and ended within 0.03 Å of the higher symmetry of space group P4/nmm.", "Another structure of this formula, one from Alexandria in space group P4/mmm, lies 16 meV per atom below the crystal.", "In r²SCAN+rVV10, a gap as narrow as this crystal's is often half the real one, or less."]}, "run_times": {"this_property": ["HSE06 single point with band energies (8 atoms, 105 k-points, bands at 9 k-points): 32 s on 16 vCPUs (AMD EPYC).", "r²SCAN+rVV10 single point with independent-particle optics (8 atoms, 144 k-points, 105 bands, k·p interpolation between the k-points): 1.9 min on 4 vCPUs (AMD EPYC).", "r²SCAN+rVV10 single point with independent-particle optics (8 atoms, 144 k-points, 1 k-point for the optics, 21 empty bands): 30 s on 4 vCPUs (AMD EPYC).", "Together these used 18 vCPU-minutes."]}}